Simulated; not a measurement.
{"material": "A free film of non-polar orthorhombic (Pbcn) HfO2 with (100) faces, 6 layers of cations thick, at -1.5% biaxial strain, bare", "series": ["A free film of non-polar orthorhombic (Pbcn) HfO2 with (100) faces, 6 layers of cations thick, bare. What changes is the strain.", "A free film of HfO2 with faces that come from the fluorite cube's {100}, 6 layers of cations thick, at -1.5% biaxial strain, bare. What changes is the phase and its face.", "A free film of a compound in the phase non-polar orthorhombic (Pbcn) with (100) faces, 6 layers of cations thick, at -1.5% biaxial strain, bare. What changes is the compound."], "method": "Plane-wave PAW DFT in VASP 6.6.1, with static nuclei and a 600 eV cutoff, on a neutral periodic film of Hf12O24 with 14 Å of vacuum and a dipole correction. It was cut from the crystal's r²SCAN+rVV10 structure (indexed on a cell of 4.899, 5.708 and 5.204 Å at 90.0°, 90.0° and 90.0°), with a face of 5.126 × 5.623 Å at 90.0°. Energies are on a 2×2 k-mesh that is shifted off Γ. Levels are on a 2×2 one with Γ, which can miss a band's edge, and so are HSE06's energies, as differences from r²SCAN+rVV10's. One-shot HSE06 is HSE06's energy and levels on r²SCAN+rVV10's orbitals, without self-consistency. There is no vibrational energy, substrate or electrode. The learned potential PET-MAD, with an electrostatic term of ours, relaxed 183 arrangements of a face on 1 cut between the layers of cations, with the inside held, and then 28 whole films. It also relaxed 20 starts made from the forms that like films take at another thickness or strain, in a smaller cell or in a like compound. With steps from PET-MAD, r²SCAN+rVV10 relaxed 5 structures, and this is the lowest that keeps the phase. The others ended +0.13, -1.38, -1.78 and -1.94 eV from it. No larger cell was searched, and no other phase unless this film or a like one fell into it. Every atom was free, with no symmetry. The other functionals' values are single points on that structure and on its crystal's. By our own marks, a film keeps its phase if at most a twentieth of its middle layers' bonds break, as few are new, and as vectors they lie within 0.35 Å of the crystal's on average. A bond that moves by over 1.2 Å counts as broken.", "known_errors": ["r²SCAN+rVV10's bare surface energies, as means over Wulff shapes, against 17 measured on oxides, nearly all by calorimetry on powders: 28% off on average (our mark is 25%), and 7 are too large in size; the changes between them are 79% off (mark 50%), and 37 of 49 go the right way. This missed our marks. The measurements disagree too: monoclinic ZrO2 has 3.45 J/m² by its heat of solution (Radha et al., 2009), and 1.93 by that of adsorbing water (Drazin and Castro, 2015).", "r²SCAN+rVV10's shifts of the outer atoms, against 18 from diffraction on TiO2, Al2O3, MgO and ZnO: 64% off on average (our mark is 40%), and 12 are too large in size; 16 of 18 have the right sign. This missed our marks.", "The crystals' ionisation energies in HSE06, one-shot or self-consistent, against 9 from photoemission on oxides and GaN: 7% off on average (our mark is 10%), and 3 are too large in size; the changes between them are 71% off (mark 50%), and 24 of 27 go the right way. This missed our marks.", "A search with twice the effort, from another seed, found a lower form, by over 0.02 J/m², in 0 of 40 bare films that keep their phase. The largest gain was 0.00 J/m², or 0% of their mean surface energy.", "The records give the forms so found, but a film with no such start may have missed as much.", "In PBEsol, Quantum ESPRESSO's energies for each area differ from VASP's by 1.1% on average, in 82 of our bare films.", "On average over the 348 of our bare HfO2 films that had both, one-shot HSE06 differs from self-consistent HSE06 by 0.3% in the energy for each area, +0.05 eV (+0.6%) in the ionisation energy and +0.13 eV (+2.5%) in the gap.", "Another code, our DFT code, with its own PAW files, puts the polar, antipolar and tetragonal crystals' r²SCAN+rVV10 energies over the monoclinic's within 2.1 meV per cation of VASP's, and within 3.5%."], "doubts": ["Some of these results are doubtful; see the notes after them."], "thickness_at_the_crystal's_density_nm": 1.49, "r²SCAN+rVV10_phase": "Of the 36 bonds that its middle has as cut, it has broken 0, and it has made 0 new. As vectors they lie 0.04 Å from the crystal's. The coordination there is 5.9. So it keeps its phase. It is only metastable, as another film that was found lies 1.94 eV a cell (161 meV per cation) lower in r²SCAN+rVV10, at the same lattice. Of the 36 bonds that that one's middle has as cut, it has broken 19, and it has made 6 new. As vectors they lie 1.36 Å from the crystal's. The coordination there is 5.9. So it has left its phase, as it was cut. Of the compound's crystals that we calculated, each turned and strained to fit, the nearest to its middle is monoclinic (P2₁/c), with the atoms a root-mean-square 0.51 Å off, and the next is polar orthorhombic (Pmn2₁), at 0.66 Å. That is no close fit.", "energies": {"about": "The film's energy over that of its crystal under the same strain, for the area of its two faces, so it's their mean.", "surface_energy_J_per_m2": {"r²SCAN+rVV10": 2.48, "r²SCAN": 2.247, "PBEsol": 2.059, "LDA": 2.264, "one-shot HSE06": 2.087, "HSE06": 2.079, "spread_as_percent_of_the_main_value": 17}, "the_compound's_usual_phase": "monoclinic (P2₁/c)", "the_film's_energy_over_that_phase's_crystal_meV_per_cation": {"r²SCAN+rVV10": 873.0, "r²SCAN": 781.2, "PBEsol": 759.2, "LDA": 860.4, "one-shot HSE06": 705.7, "HSE06": 703.1}, "its_own_crystal's_part_of_that_meV_per_cation": {"r²SCAN+rVV10": 129.4, "r²SCAN": 107.4, "PBEsol": 141.8, "LDA": 181.5, "one-shot HSE06": 79.8, "HSE06": 79.8}}, "r²SCAN+rVV10_stress": {"about": "The film's stress beyond its crystal's, as the mean of its two faces. It's positive where a face would shrink, and x is along the cell's first axis.", "surface_stress_N_per_m": {"xx": -3.16, "yy": 0.12, "xy": 0.0}, "the_crystal's_own_GPa": {"xx": -3.13, "yy": -1.94, "xy": 0.0}}, "levels_eV": {"the_top's_vacuum_over_the_bottom's": {"r²SCAN+rVV10": 0.0, "r²SCAN": 0.0, "PBEsol": 0.0, "LDA": 0.0, "HSE06": 0.0}, "about_the_edges": "Against the vacuum beside each face. The film's own edges are its last filled and first empty levels, wherever in the film they lie. The crystal's edges are those of the bulk, placed by the mean potential at the middle layers' cations, so they leave out surface states and confinement.", "the_film's_own_edges": {"r²SCAN+rVV10": {"top": {"ionisation_energy": 7.6, "electron_affinity": 3.22}, "bottom": {"ionisation_energy": 7.61, "electron_affinity": 3.22}, "gap": 4.38}, "one-shot HSE06": {"top": {"ionisation_energy": 8.36, "electron_affinity": 2.89}, "bottom": {"ionisation_energy": 8.36, "electron_affinity": 2.89}, "gap": 5.47}, "HSE06": {"top": {"ionisation_energy": 8.35, "electron_affinity": 2.95}, "bottom": {"ionisation_energy": 8.35, "electron_affinity": 2.95}, "gap": 5.39}}, "the_crystal's_edges": {"r²SCAN+rVV10": {"top": {"ionisation_energy": 8.01, "electron_affinity": 2.46}, "bottom": {"ionisation_energy": 8.01, "electron_affinity": 2.46}, "gap": 5.55}, "one-shot HSE06": {"top": {"ionisation_energy": 8.77, "electron_affinity": 1.98}, "bottom": {"ionisation_energy": 8.77, "electron_affinity": 1.98}, "gap": 6.78}, "HSE06": {"top": {"ionisation_energy": 8.76, "electron_affinity": 2.08}, "bottom": {"ionisation_energy": 8.76, "electron_affinity": 2.08}, "gap": 6.68}}}, "r²SCAN+rVV10_structure": {"about": "Coordinations are Hoppe's effective ones, with their weighted bond lengths. An anion's charge is Bader's, with its hydrogens'. A face's anions are those down to 1.2 Å under its outer layer of cations.", "space_group_within_0.05_A": "Pca2_1", "its_cut_leaves_two_like_faces": true, "the_crystal": {"coordination": 5.8, "bond_A": 2.076, "bader_charge_e": 2.66, "anions": ["8 O on 3 cations at 2.09 Å, -1.33 e"]}, "layers_of_cations_from_the_top": {"coordination": [4.7, 5.9, 5.9, 5.9, 5.9, 4.7], "bond_A": [2.013, 2.079, 2.077, 2.077, 2.079, 2.013], "bader_charge_e": [2.55, 2.66, 2.67, 2.67, 2.66, 2.55]}, "spacings_between_them_A": [2.454, 2.502, 2.48, 2.502, 2.454], "their_changes_from_the_crystal's_percent": [-1.4, 0.6, -0.3, 0.6, -1.4], "each_face's_anions_and_any_foreign_ones_inside": {"top": ["2 O on 2 cations at 1.96 Å, -1.23 e"], "bottom": ["2 O on 2 cations at 1.96 Å, -1.23 e"]}, "cell_A": [[5.126, 0.0, 0.0], [0.0, 5.623, 0.0], [0.0, 0.0, 28.5]], "fractional_positions": {"O": "0.5886 0.3981 0.7540; 0.0886 0.6030 0.7539; 0.9358 0.4111 0.6742; 0.4358 0.5900 0.6742; 0.4227 0.0894 0.6730; 0.9226 0.9117 0.6730; 0.0647 0.1028 0.5921; 0.5647 0.8983 0.5921; 0.0682 0.6059 0.5822; 0.5682 0.3952 0.5822; 0.4183 0.5980 0.5035; 0.9183 0.4032 0.5035; 0.9183 0.9032 0.4965; 0.4183 0.0980 0.4965; 0.5681 0.8952 0.4178; 0.0681 0.1058 0.4178; 0.5646 0.3983 0.4079; 0.0647 0.6028 0.4079; 0.9225 0.4115 0.3270; 0.4225 0.5894 0.3270; 0.4356 0.0900 0.3258; 0.9356 0.9109 0.3258; 0.0886 0.1031 0.2461; 0.5885 0.8981 0.2460", "Hf": "0.7772 0.6496 0.7174; 0.2772 0.3515 0.7174; 0.7357 0.1823 0.6313; 0.2357 0.8188 0.6313; 0.7396 0.6864 0.5435; 0.2396 0.3147 0.5435; 0.7396 0.1864 0.4565; 0.2396 0.8147 0.4565; 0.7355 0.6822 0.3687; 0.2356 0.3188 0.3687; 0.2771 0.8515 0.2826; 0.7771 0.1495 0.2826"}}, "notes_on_the_results": {"doubts": ["Any faces with which it leaves its phase are passed over, so its faces needn't be those that it has at other thicknesses.", "No barrier towards the lower film was calculated, so this one may only rest on a shoulder on the way there."]}, "run_times": ["a crystal's r²SCAN+rVV10 relaxation in VASP, with steps from PET-MAD, 4 runs (12 to 24 atoms): 283 to 482 s each on 16 vCPUs (AMD EPYC).", "a search of the faces with the learned potential PET-MAD, 2 runs (36 atoms): 171 to 179 s each on 16 vCPUs (AMD EPYC).", "a film's r²SCAN+rVV10 relaxation in VASP, with steps from PET-MAD, 5 runs (36 atoms): 385 to 1,359 s each on 16 vCPUs (AMD EPYC, Intel Xeon).", "relaxations with the learned potential PET-MAD, 4 runs (36 atoms): 39 to 45 s each on 8 vCPUs (AMD EPYC, Intel Xeon).", "a film's single points in VASP, in r²SCAN+rVV10, r²SCAN, PBEsol and the LDA, with Bader's charges by critic2 (36 atoms): 711 s on 16 vCPUs (AMD EPYC).", "a film's one-shot HSE06 single point in VASP, after one in r²SCAN+rVV10 (36 atoms): 317 s on 16 vCPUs (AMD EPYC).", "a film's HSE06 single point in VASP, after one in r²SCAN+rVV10 (36 atoms): 1,204 s on 32 vCPUs (AMD EPYC).", "a crystal's single points in VASP, in r²SCAN+rVV10, r²SCAN, PBEsol and the LDA, with Bader's charges by critic2, 2 runs (12 atoms): 166 to 225 s each on 8 vCPUs (AMD EPYC).", "a crystal's one-shot HSE06 single point in VASP, after one in r²SCAN+rVV10, 4 runs (12 atoms): 91 to 192 s each on 8 vCPUs (AMD EPYC).", "a crystal's HSE06 single point in VASP, after one in r²SCAN+rVV10, 2 runs (12 atoms): 566 to 637 s each on 16 vCPUs (AMD EPYC).", "a crystal's single points in VASP, in r²SCAN+rVV10, r²SCAN, PBEsol and the LDA, with Bader's charges by critic2, 2 runs (12 atoms): 176 to 228 s each on 16 vCPUs (AMD EPYC).", "a crystal's HSE06 single point in VASP, after one in r²SCAN+rVV10, 2 runs (12 atoms): 583 to 905 s each on 32 vCPUs (AMD EPYC).", "a crystal's r²SCAN+rVV10 relaxation in VASP, with steps from PET-MAD, 6 runs (12 atoms): 264 to 519 s each on 8 vCPUs (AMD EPYC)."]}